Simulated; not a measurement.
{"formula": "SrZn4", "space_group": "Cmcm", "property": "relaxed structure and formation energy", "method": {"name": "r²SCAN", "program": "dft", "known_error": "On alloys and other crystals with few anions or none in our tests, it missed measured formation enthalpies by 0.05 eV per atom and volumes by 1.5% on average. Its competing phases and elements may have used one too. Put on one zero, their energies agreed within 0.13 meV per atom in nine of ten, but about one magnetic run in fifty ended in another state."}, "notes": ["The hull is built from a list of measured and predicted phases of these elements, in the same method. Most of those were relaxed by a learned potential and then loosely by DFT, which in a few left the potential's cell as it was.", "The states at the Fermi level are averaged over about 0.1 eV.", "A label such as Zn1 counts that element's sites, in the structure's order.", "The formation energy is relative to fcc Sr (ferromagnetic in r²SCAN, unlike the real metal; the moments lower that metal by about 8 meV per Sr atom) and hcp Zn."], "values": {"formation_energy_eV_per_atom": -0.24, "energy_above_hull_meV_per_atom": 17, "cohesive_energy_eV_per_atom": 1.78, "band_gap_eV": 0.0, "states_at_fermi_level_per_eV_per_atom": 0.5, "unenhanced_sommerfeld_coefficient_mJ_per_K2_per_mol_of_atoms": 1.18, "density_g_per_cm3": 5.79, "volume_Å3_per_atom": 20.04, "magnetic_order": "none", "dimensions_of_bonding": 3, "is_polar": false, "nearest_neighbours_Å": {"Zn–Zn": 2.55, "Sr–Zn": 3.28}, "neighbours": {"Sr": "17 Zn at 3.28 to 3.64 Å", "Zn1": "5 Zn (4 at 2.55 and 1 at 2.58 Å) and 4 Sr (2 at 3.28 and 2 at 3.32 Å)", "Zn2": "5 Zn at 2.58 Å and 5 Sr (2 at 3.37, 2 at 3.50 and 1 at 3.64 Å)", "Zn3": "7 Zn at 2.55 to 3.08 Å and 4 Sr (2 at 3.41 and 2 at 3.42 Å)"}, "lowest_mixture_of_other_formulas": [{"formula": "SrZn5", "space_group": "Pnma", "share_of_atoms": 0.8, "formation_energy_eV_per_atom": -0.26, "structure_is_from": "the Materials Project"}, {"formula": "SrZn2", "space_group": "Imma", "share_of_atoms": 0.2, "formation_energy_eV_per_atom": -0.246, "structure_is_from": "the Materials Project"}], "energy_above_that_mixture_meV_per_atom": 17}, "structure": {"cell": {"a": 6.24, "b": 10.425, "c": 6.161}, "sites": [["Sr", "4c", 0, 0.2394, 0.25], ["Zn", "4c", 0, 0.643, 0.25], ["Zn", "4c", 0, 0.8907, 0.25], ["Zn", "8e", 0.278, 0, 0]], "relaxed_in": "r²SCAN", "before_relaxation": {"source": "a calculated one, made by putting other elements into a structure from the Materials Project or the Crystallography Open Database and relaxing it with the learned potential PET-OMat", "space_group": "Cmcm", "cell": {"a": 6.163, "b": 11.255, "c": 6.013}, "sites": [["Sr", "4c", 0, 0.2452, 0.25], ["Zn", "4c", 0, 0.6399, 0.25], ["Zn", "4c", 0, 0.8725, 0.25], ["Zn", "8e", 0.2636, 0, 0]]}}, "notes_on_the_results": {"notes": ["DFT reaches this structure both by itself and after a learned potential has taken the relaxation's first steps. No distortion of lower symmetry was looked for, except any that an order of spins or orbitals brings, so the crystal may be unstable against one.", "Another structure of this formula, one from OQMD in space group I4/mmm, lies 1 meV per atom above the crystal, which counts as a tie, and has nearly the same volume.", "No lower state came from starting with parallel spins."]}, "run_times": {"relaxation_and_ground_state": ["The learned potential PET-MAD, first guess at the structure, which DFT may not use (10 atoms): 10 s on 4 vCPUs (Intel Xeon).", "r²SCAN single point, 6 runs (10 atoms): from 12 s (48 k-points, spin-polarised) to 28 s (448 k-points) on 4 vCPUs (AMD EPYC), summing to 1.8 min.", "r²SCAN relaxation, 3 runs (10 atoms): from 13 s (448 k-points, 4 steps) to 14 s (200 k-points, 9 steps) on 16 vCPUs (AMD EPYC), summing to 41 s.", "r²SCAN relaxation (10 atoms, 96 k-points, 4 steps): 15 s on 4 vCPUs (AMD EPYC).", "r²SCAN single point with band energies (10 atoms, 240 k-points, bands at 179 k-points): 13 s on 16 vCPUs (AMD EPYC).", "Together these used 23 vCPU-minutes."]}}